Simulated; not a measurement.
{"formula": "MnCr2Se2S2", "space_group": "F-43m", "property": "lattice thermal conductivity", "of": {"temperature_K": 300}, "method": {"name": "the phonons' Boltzmann equation with three-phonon, four-phonon and isotope scattering but none by spins, and wave-like tunnelling between branches, on forces from r²SCAN", "program": "The DFT code, phono3py 4.13 and FourPhonon 1.3, with our own scripts for the force constants", "known_error": "In our test of r²SCAN near 300 K on 44 crystals that are bonded in three dimensions, it lay typically 13% above single crystals' measured values and 50% above polycrystals', and one in ten was off by a factor of 2. None of those was a metal or a magnet, or held hydrogen."}, "notes": ["Se and S are ordered here on sites with like surroundings, over which a real sample may mix them at random. The conductivity is the ordered model's. Scattering by disorder is left out, so the disordered alloy's may be several times lower, above all where it mixes unlike masses.", "The conductivity is a mean over directions, for the perfect lattice as it is at 0 K, whether or not that survives to this temperature.", "The force constants were fitted to the forces in 56 randomly displaced supercells, with Born charges found by perturbation theory with PBEsol+U, on the crystal as relaxed in that, with a U of 2.8 eV on Cr and 3.9 eV on Mn.", "The forces are those of the ferrimagnetic state that was calculated, at 0 K. Heat that the spins carry is left out, and so is their scattering of phonons. That scattering would lower the lattice's part, above all where the spins are disordered. In our test at 300 K, MnF₂, MnO and MnTe, and NiO and Fe₂O₃ with a U, came out at 0.7 to 1.4 times their measured conductivities, but Cr₂O₃ at 3.4 times.", "The strongest bonds set the cubic forces' share, which says little of a loosely held atom.", "The carriers' medians are weighted by the heat that each mode carries, and that of the free path needn't be the product of the other two. These medians follow whichever modes still carry the heat, so more scattering can raise them.", "Branches are counted from the lowest at each wavevector.", "The phonons' mesh has 729 wavevectors, and a listed mode's share of the heat is that of all its equivalent wavevectors together. The modes nearest Γ also stand for the longer waves that the mesh misses, so their shares, and those of the lowest frequencies, depend on the mesh.", "Tunnelling between branches is in the conductivity, and is left out of the shares of the heat and of the medians.", "The heat capacity and the diffusivity too are the vibrations' alone.", "Wavevectors q are in the reciprocal axes of the conventional cell.", "The remaining notes are on the crystal's structure and ground state.", "r²SCAN can choose the wrong magnetic order, or give one to a crystal that really has none."], "caution": "The crystal's structure or ground state is in some doubt; see the notes after the results.", "values": {"conductivity_W_per_m_K": 11, "isotopically_pure_conductivity_W_per_m_K": 11, "conductivity_in_100_nm_grains_W_per_m_K": 4.6, "frequency_below_which_heat_is_carried_in_100_nm_grains_cm-1": {"50%": 62, "90%": 145}, "percent_of_heat_by_the_lowest_three_branches_in_100_nm_grains": 73, "lattice_thermal_diffusivity_mm2_per_s": 5.8, "isochoric_heat_capacity_MJ_per_m3_K": 1.89, "heat_carriers": {"median_free_path_nm": 160, "median_speed_km_per_s": 2.6, "median_lifetime_ps": 44, "percent_of_heat_capacity_that_carries_half_the_heat": 0.62}, "frequency_below_which_heat_is_carried_cm-1": {"50%": 44, "90%": 101}, "percent_of_heat_by_frequency_cm-1": {"0 to 20": 10, "20 to 40": 34, "40 to 60": 27, "60 to 80": 14, "80 to 100": 5, "100 to 120": 4, "120 to 140": 2, "over 140": 4}, "percent_of_heat_by_branch": {"1": 25, "2": 34, "3": 29, "4": 1, "5": 2, "6": 2, "7 to 42": 7}, "modes_that_carry_the_most_heat": [{"branch": 3, "at": "q = (1/9, 1/9, 1/9)", "equivalent_wavevectors": 8, "frequency_cm-1": 33, "speed_km_per_s": 5.3, "lifetime_ps": 120, "percent_of_heat": 8.8}, {"branch": 1, "at": "q = (1/9, 1/9, 1/9)", "equivalent_wavevectors": 8, "frequency_cm-1": 16, "speed_km_per_s": 2.5, "lifetime_ps": 300, "percent_of_heat": 5.1}, {"branch": 2, "at": "q = (1/9, 1/9, 1/9)", "equivalent_wavevectors": 8, "frequency_cm-1": 16, "speed_km_per_s": 2.5, "lifetime_ps": 300, "percent_of_heat": 5.1}, {"branch": 3, "at": "q = (1/3, 1/9, 1/9)", "equivalent_wavevectors": 24, "frequency_cm-1": 60, "speed_km_per_s": 4.7, "lifetime_ps": 35, "percent_of_heat": 4.4}, {"branch": 2, "at": "q = (1/3, 1/9, 1/9)", "equivalent_wavevectors": 24, "frequency_cm-1": 33, "speed_km_per_s": 2.6, "lifetime_ps": 110, "percent_of_heat": 4.4}, {"branch": 3, "at": "q = (2/9, 0, 0)", "equivalent_wavevectors": 6, "frequency_cm-1": 35, "speed_km_per_s": 4.8, "lifetime_ps": 88, "percent_of_heat": 3.9}, {"branch": 1, "at": "q = (1/3, 1/9, 1/9)", "equivalent_wavevectors": 24, "frequency_cm-1": 32, "speed_km_per_s": 2.8, "lifetime_ps": 79, "percent_of_heat": 3.6}, {"branch": 2, "at": "q = (2/9, 2/9, 0)", "equivalent_wavevectors": 12, "frequency_cm-1": 30, "speed_km_per_s": 2.9, "lifetime_ps": 130, "percent_of_heat": 3.4}], "heat_capacity_weighted_anharmonic_linewidth_percent_of_frequency": 0.64, "cubic_forces_at_classical_thermal_displacements_percent_of_harmonic": 17, "four_phonon_percent_of_heat_carrying_phonons_scattering": 4, "tunnelling_percent_of_conductivity": 2}, "structure": {"cell": {"a": 10.378}, "sites": [["Mn", "4a", 0, 0, 0], ["Mn", "4c", 0.25, 0.25, 0.25], ["Cr", "16e", 0.6203, 0.6203, 0.6203], ["Se", "16e", 0.8642, 0.8642, 0.8642], ["S", "16e", 0.3864, 0.3864, 0.3864]], "relaxed_in": "r²SCAN", "starting_structure": "a calculated one from the Materials Project"}, "ground_state": {"method": "r²SCAN", "program": "dft", "energy_above_hull_meV_per_atom": 11, "magnetic_order": "ferrimagnetic"}, "notes_on_the_results": {"notes": ["The conductivity would be 5% higher without four-phonon scattering, and 1% lower in the relaxation-time approximation.", "Our own correction for the longest sound waves, which phono3py's mesh samples poorly, gives 15% of the conductivity.", "The grains' walls are taken to scatter every phonon. The conductivity in grains includes 0.15 W/(m K) of tunnelling, which was calculated again with the walls' scattering added to the modes' widths.", "By the fitted force constants, the lowest optical mode at Γ is 104 cm⁻¹, with 63% of its kinetic energy on Se and 29% on Cr; and the lowest mode of the waves that double the cell, at L, is 56 cm⁻¹, moving the atoms mostly across the wavevector, with 48% of its kinetic energy on Se, 27% on Cr, 14% on S and 10% on Mn. A mode can be low because its atoms are heavy, so these shares needn't show which atom is held most loosely.", "A separate calculation of its harmonic spectrum, by frozen waves, found no imaginary mode at its own wavevectors.", "The remaining notes are on the crystal's structure and ground state.", "Without a U, the gap in r²SCAN of a compound with moments on an open d shell can be several times too narrow."]}, "run_times": {"this_property": ["Drawing of randomly displaced supercells: 1 s on 4 vCPUs (AMD EPYC).", "r²SCAN single point, 60 runs (spin-polarised): from 20 s (42 atoms, 9 k-points) to 89 s (70 atoms, 16 k-points) on 16 vCPUs, summing to 48 min.", "PBEsol+U single point, 3 runs (14 atoms, spin-polarised): from 9 s (3×3×3 k-mesh) to 23 s (6×6×6 k-mesh) on 4 vCPUs (AMD EPYC), summing to 48 s.", "PBEsol+U relaxation (14 atoms, 4×4×4 k-mesh, spin-polarised, 4 steps): 25 s on 4 vCPUs (AMD EPYC).", "PBEsol+U single point with band energies, 2 runs (14 atoms, 5×5×5 k-mesh, spin-polarised): 19 s (bands at 6 k-points) and 33 s (bands at 33 k-points) on 4 vCPUs (AMD EPYC).", "PBEsol+U DFPT permittivity and Born charges with their ground state (14 atoms, 5×5×5 k-mesh, further k-points of its own for the field's response, spin-polarised): 47 s on 16 vCPUs (AMD EPYC).", "phono3py and FourPhonon, phonon Boltzmann transport with three-phonon scattering and randomly sampled four-phonon processes, after a fit of force constants to given forces (14 atoms, 729 three-phonon q-points): 73 s on 16 vCPUs (Intel Xeon).", "Together these used 14 vCPU-hours."]}}